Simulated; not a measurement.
{"formula": "AgZn2InS4", "space_group": "I-42m", "property": "point defect", "of": {"defect": "N on S's site"}, "method": {"name": "r²SCAN supercell at one k-point, searched from several starting structures in PBEsol, corrected for its size, and set against HSE06's band edges", "program": "VASP 6.6.1, with our DFT code for the band edges and the permittivity, and pydefect 0.10.1 for the correction", "known_error": "Twenty-four acceptors' levels were 0.26 eV from measured ones on average, and mostly too deep; formation energies were 0.5 eV off for Schottky and Frenkel pairs, nearly all in halides, and a like calculation of neutral oxygen vacancies was 0.8 eV off."}, "notes": ["Charges from +3 to −1 were calculated, in a supercell of 48 atoms whose images lie 10.5 Å apart. There, at one mean-value k-point, away from Γ, VASP relaxed 15 defect structures with PBEsol, and then, with r²SCAN, the best at each charge that the defect held. A relaxation stops, often at its first step in the second functional, once it is predicted to gain under 4 meV more in the first or 8 meV in the second, and that gain is counted. One that runs out of steps may have up to 50 meV left. The size correction (after Kumagai and Oba) uses a static permittivity of 9.1 to 9.3 by axis.", "N₂ is taken as no richer than at 1000 K and 1 bar, and all else is at 0 K.", "Only the nearest neighbours are listed, so longer bonds may be left out.", "The remaining notes are on the crystal's structure and ground state.", "r²SCAN puts Cu's and Ag's filled d levels too high, so such a compound's gap is typically 0.6 to 1.1 eV too narrow, and can close."], "caution": "Some of these results are doubtful; see the notes after them.", "values": {"host_band_gap_eV": 2.18, "stable_charges": [0, -1], "transition_levels": [{"charges": "0/-1", "above_valence_band_eV": 0.64, "below_conduction_band_eV": 1.53}], "formation_energy_with_fermi_level_at_valence_band_top_eV": {"+2": 4.32, "+1": 4.52, "0": 3.67, "-1": 4.31}, "formation_energy_with_fermi_level_in_mid_gap_eV": 3.22, "growth_for_these_energies": {"favours_the_defect": "most", "chemical_potentials_from_elements_at_0_K_eV": {"N": -1.03, "S": -0.69}, "in_equilibrium_with": ["the phases into which the crystal would decompose, in its place", "elemental Ag", "N₂ gas at 1000 K and 1 bar", "solid AgInS₂ from the Materials Project", "solid AgIn₅S₈ from the Materials Project"]}, "unpaired_electrons": {"0": 1, "-1": 0}, "capture_of_a_carrier": {"charge_before": 0, "captures": "electron", "zero_phonon_line_eV": 1.53, "relaxation_energy_eV": 0.19, "mean_phonon_energy_meV": 32, "huang_rhys_factor": 6.1, "classical_barrier_to_nonradiative_capture_eV": 2.3, "emission_peak_if_radiative_eV": 1.34, "emission_width_at_300_K_eV": 0.25}}, "structure": {"cell": {"a": 5.588, "c": 11.236}, "sites": [["Ag", "2a", 0, 0, 0], ["Zn", "4d", 0, 0.5, 0.25], ["In", "2b", 0, 0, 0.5], ["S", "8i", 0.2455, 0.2455, 0.3637]], "relaxed_in": "r²SCAN", "starting_structure": "a calculated one, made by putting other elements into a structure from the Materials Project or the Crystallography Open Database and relaxing it with the learned potential PET-OMat"}, "ground_state": {"method": "r²SCAN", "program": "our DFT code", "energy_above_hull_meV_per_atom": 18, "magnetic_order": "none"}, "notes_on_the_results": {"notes": ["Aligned by the mean electrostatic potential, HSE06's valence-band top lies 0.46 eV below r²SCAN's, and its conduction-band bottom 0.19 eV above r²SCAN's, whose gap is 1.52 eV with the supercell's settings. Unless it is said below, a deep level stays put while those edges move, so its depth changes by that edge's shift.", "No positive state was found to be stable in the gap (though the crossing (+2/0) lies only 0.33 eV inside the valence band).", "At a charge of −1, it has 2 Zn at 1.95 Å, 1 In at 2.10 Å and 1 Ag at 2.24 Å, where S had 2 Zn at 2.35 Å, 1 In at 2.47 Å and 1 Ag at 2.53 Å. At a charge of 0, with one unpaired electron and 60% of the atoms' spin on one N and one Ag, it has 2 Zn at 1.97 Å, 1 In at 2.14 Å and 1 Ag at 2.26 Å, where S had 2 Zn at 2.35 Å, 1 In at 2.47 Å and 1 Ag at 2.53 Å.", "These energies put the crystal 18 meV per atom above its competing phases of other formulas, which is within the functional's error, so it is taken as level with them, which narrows the chemical potentials' range or fixes them.", "At a charge of 0 the defect can capture an electron from the conduction-band bottom, which frees 1.53 eV. The atoms then move, by 1.5 amu^½ Å in mass-weighted distance, and give 0.19 eV to phonons, so the emission peaks at 1.34 eV. Of that relaxation, 0.11 eV is the correction for the cell's size, mostly for the ions' polarisation beyond it. The motion and its forces are only those within the cell. By the forces that set off that motion, the phonons' mean energy is 32 meV, and so the Huang–Rhys factor is 6.1. That makes the band 0.19 eV wide at half its height in the cold, and 0.25 eV at 300 K. The two states' parabolas cross 2.3 eV up, which is the classical barrier to capture without light. Any error in HSE06's gap passes into these energies. Stiff modes rule the phonons' mean energy, so the Huang–Rhys factor is a lower bound. In our tests in GaN, this method's emission peaks were 0.15 to 0.9 eV too low.", "These numbers aren't settled, and are only for information. With the Fermi level at the valence-band top, the formation energy came out at 4.75 eV at a charge of +3."]}, "run_times": {"this_property": ["Our DFT code, r²SCAN single point (8 atoms, 75 k-points): 9 s on 4 vCPUs (AMD EPYC).", "Our DFT code, HSE06 single point (8 atoms, 75 k-points): 25 s on 16 vCPUs (AMD EPYC).", "Our DFT code, r²SCAN single point with band energies (8 atoms, 147 k-points, bands at 4 k-points): 10 s on 4 vCPUs (AMD EPYC).", "Our DFT code, r²SCAN DFPT Γ-point phonons, permittivity and Born charges with their ground state (8 atoms, 5×5×5 k-mesh, 7×7×7 k-mesh for the density and further k-points of its own for the field's response): 28 s on 16 vCPUs (AMD EPYC).", "pydefect, finite-size charge corrections, 23 runs: 2 to 4 s each on 4 vCPUs, summing to 55 s.", "Its runs, timed or not, include those on the perfect crystal, and any on an element, but not those behind its hull of competing phases."]}}